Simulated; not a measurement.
{"material": "FeB₄ on c-BN(110)", "family": "contacts to nitride semiconductors", "design": {"semiconductor": "c-BN", "face": "(110)", "contact": "FeB4"}, "name": "FeB₄ on c-BN(110)", "semiconductor": "c-BN", "semiconductor_face": "(110)", "contact": "FeB4", "contact_structure": "relaxed from COD 1512396", "contact_space_group": "Pnnm", "spin": "none, so any magnetic order is left out", "terminating_element": null, "segregated_element": null, "method": "Periodic cells of alternating semiconductor and contact, each with two interfaces and its own orientation of the contact, which takes the strain. The learned potential PET-MAD chose each cell's endings and arrangement. Our DFT code then relaxed all but the semiconductor's middle in r²SCAN (PAW, 480 eV). A barrier joins r²SCAN's Fermi level to the bulk's HSE06 band edges through the electrostatic potential in that middle, with spin–orbit coupling in the valence edge. It and the interface energy are means of the cell's two interfaces. The interface energy is against the bulk semiconductor and the strained contact, whose strain energy is the learned potential's, at the chemical potentials given, which are in the middle of any range that is left free, and against the pure element for any added atoms. That with no reservoir has each cell at the potentials that favour it least, of those that the two crystals allow. A relaxation has settled once its forces are under 0.12 eV/Å and the next step promises under 0.03 eV, or once they are under 0.35 eV/Å and two steps have gained under 0.03 eV.", "check_against_measurements": {"summary": "This method failed its comparison with measurements on such contacts. Against published electron barriers of 13 contacts on GaN and AlN, it was 1.16 eV off (root mean square), though studies of n-type and p-type layers differ by more than that among themselves. Within one study, the difference between two contacts was 1.00 eV off, which is worse than the 0.42 eV of predicting none. AlGaN₂, BN, most compounds and interface energies are unchecked. That comparison came before the search was made to favour stoichiometric faces, and a rerun of most of its cases was still worse than predicting none. The calculated gaps of GaN and AlN are 3.15 and 5.61 eV, against a measured 3.43 (Liu et al., MRS Proceedings) and 6.02 (Physical Review B 82, 075208, 2010). So these values are this method's, and aren't known to be a real contact's.", "properties": {}}, "notes": ["every interface is clean and at 0 K; the search lets the outer 3 to 4 Å of each crystal mix, which for a reactive metal can take up most or all of the contact, as that may be only 11 Å thick", "the search is short and can miss the lowest arrangement, and the barriers have no image lowering or band bending", "the k-mesh is shifted to leave out the zone's centre, so states at a band's very edge aren't sampled; a negative barrier means that the Fermi level lies in the band, and its size is rough", "VASP supplied the band edges' small steps from the k-mesh to the true extrema, and the spin–orbit shift", "in choosing the cells, any more or less N than a stoichiometric face has was priced at whichever end of the semiconductor's range of chemical potentials favours it least"], "electron_barrier_eV": 2.93, "hole_barrier_eV": 2.85, "hse06_band_gap_eV": 5.78, "interface_energy_J_per_m2": 4.54, "interface_energy_with_no_reservoir_J_per_m2": 4.79, "values_are": "means over the cells", "cells_without_a_result": 0, "barrier_standard_error_eV": 0.16, "barrier_standard_error_is": "from the 0.27 eV by which such a contact's cells usually scatter", "chemical_potentials_against_the_elements_eV": {"B": -0.06, "N": -2.58, "Fe": -0.23}, "cells": [{"contact_face": "(100)", "contact_strains_percent": [4.4, -6.3], "area_angstrom2": 46.2, "formula": "B147Fe25N75", "electron_barrier_eV": 2.84, "hole_barrier_eV": 2.94, "interface_energy_J_per_m2": 4.09, "rough_electron_barriers_at_the_semiconductors_upper_and_lower_faces_from_the_field_in_its_middle_eV": [2.63, 3.04], "k_mesh": [4, 4, 1], "largest_force_eV_per_angstrom": 0.213, "relaxation_settled": true, "thickest_mixed_layer_angstrom": 0.0, "contact_atoms": 97, "contact_atoms_over_3.6_angstrom_from_the_semiconductors": 64, "structure_from_the_learned_potential": {"lattice_angstrom": [[-5.11, 3.613, 0.0], [-2.555, -7.227, 0.0], [-0.178, 2.2, 35.158]], "species": ["B", "B", "B", "Fe", "Fe", "Fe", "B", "B", "B", "B", "B", "B", "B", "B", "B", "B", "B", "B", "Fe", "Fe", "Fe", "Fe", "Fe", "N", "N", "N", "N", "N", "B", "B", "B", "B", "B", "B", "B", "N", "N", "N", "B", "B", "N", "N", "B", "N", "N", "N", "B", "B", "N", "B", "B", "B", "N", "B", "N", "B", "B", "B", "N", "N", "N", "N", "B", "N", "N", "N", "N", "N", "B", "B", "B", "B", "B", "N", "N", "N", "N", "N", "B", "B", "B", "B", "B", "N", "N", "N", "N", "N", "B", "B", "B", "B", "B", "N", "N", "N", "N", "N", "B", "B", "B", "B", "B", "N", "N", "N", "N", "N", "B", "B", "B", "B", "B", "N", "N", "N", "N", "N", "B", "B", "B", "B", "B", "B", "N", "B", "B", "N", "N", "N", "B", "B", "N", "N", "N", "N", "B", "B", "N", "N", "B", "B", "B", "B", "B", "B", "B", "N", "N", "B", "N", "N", "N", "B", "B", "N", "B", "N", "N", "B", "N", "B", "N", "B", "B", "B", "B", "N", "B", "N", "N", "N", "N", "Fe", "Fe", "Fe", "Fe", "Fe", "B", "B", "B", "B", "B", "B", "B", "B", "B", "B", "B", "B", "Fe", "Fe", "Fe", "B", "B", "B", "B", "B", "B", "B", "B", "B", "B", "B", "B", "Fe", "Fe", "Fe", "B", "B", "B", "B", "B", "B", "B", "B", "B", "B", "B", "B", "Fe", "Fe", "Fe", "B", "B", "B", "B", "B", "B", "B", "B", "B", "B", "B", "B", "Fe", "Fe", "Fe", "B", "B", "B", "B", "B", "B", "B", "B", "B"], "cartesian_positions_angstrom": [[-5.39, -4.672, -13.077], [-5.388, 1.345, -13.078], [-2.805, -3.48, -13.062], [-3.704, -1.694, -12.399], [-1.229, -0.501, -12.394], [-6.305, -2.892, -12.322], [-4.743, 0.138, -11.582], [-2.178, 1.347, -11.582], [-2.141, -4.646, -11.541], [-2.988, -0.18, -11.184], [-5.566, -4.398, -11.139], [-2.899, -6.15, -11.123], [-5.573, 1.72, -11.054], [-2.995, -3.148, -11.036], [-5.55, -1.422, -11.032], [-4.708, -2.928, -10.921], [-2.161, -1.709, -10.817], [-4.696, 3.153, -10.769], [-3.801, 1.299, -10.208], [-3.842, -4.691, -10.189], [-6.246, 0.15, -10.138], [-1.375, -0.072, -9.978], [-3.955, -1.411, -9.914], [-3.837, -2.713, -8.301], [-3.831, -6.353, -8.277], [-6.386, -2.764, -8.251], [-1.27, -2.804, -8.253], [-3.835, 0.886, -8.24], [-5.094, 0.03, -8.227], [-2.569, 0.068, -8.186], [-2.54, -7.102, -8.157], [-2.549, -3.511, -8.168], [-5.128, -3.448, -8.1], [-1.273, -1.812, -7.051], [-6.388, -1.816, -7.035], [-5.118, 2.685, -7.044], [-5.106, -4.529, -7.03], [-2.574, -4.541, -7.039], [-3.839, 1.813, -7.026], [-3.84, -5.411, -7.028], [-2.551, -0.934, -7.024], [-5.103, -0.935, -7.016], [-3.83, -1.805, -6.998], [-1.28, -2.715, -5.75], [-3.839, -6.331, -5.755], [-3.835, 0.899, -5.743], [-5.116, -0.004, -5.726], [-2.558, -7.226, -5.732], [-6.388, -2.714, -5.729], [-2.556, -0.001, -5.733], [-2.553, -3.608, -5.726], [-5.11, -3.605, -5.713], [-3.835, -2.712, -5.734], [-1.283, -1.805, -4.469], [-5.112, 2.704, -4.474], [-3.833, -5.424, -4.472], [-3.833, 1.802, -4.467], [-6.388, -1.805, -4.458], [-5.111, -4.522, -4.473], [-5.107, -0.91, -4.463], [-2.558, -4.52, -4.473], [-2.56, -0.9, -4.47], [-3.829, -1.808, -4.457], [-3.832, -2.71, -3.194], [-3.832, 0.903, -3.194], [-1.278, -2.71, -3.194], [-3.832, -6.323, -3.194], [-6.387, -2.71, -3.194], [-2.555, 0.0, -3.194], [-5.11, -3.613, -3.194], [0.0, 0.0, -3.194], [-2.555, -3.613, -3.194], [-5.11, 0.0, -3.194], [-2.555, -0.903, -1.916], [-5.11, -4.517, -1.916], [-5.11, 2.71, -1.916], [-2.555, -4.517, -1.916], [-5.11, -0.903, -1.916], [-3.832, -5.42, -1.916], [-3.832, -1.807, -1.916], [-6.387, -1.807, -1.916], [-1.278, -1.807, -1.916], [-3.832, 1.807, -1.916], [-3.832, -6.323, -0.639], [-3.832, -2.71, -0.639], [-6.387, -2.71, -0.639], [-1.278, -2.71, -0.639], [-3.832, 0.903, -0.639], [-2.555, -3.613, -0.639], [-2.555, 0.0, -0.639], [-5.11, 0.0, -0.639], [-2.555, -7.227, -0.639], [-5.11, -3.613, -0.639], [-2.555, -4.517, 0.639], [-2.555, -0.903, 0.639], [-5.11, -0.903, 0.639], [-5.11, 2.71, 0.639], [-5.11, -4.517, 0.639], [-1.278, -1.807, 0.639], [-3.832, -5.42, 0.639], [-3.832, 1.807, 0.639], [-6.387, -1.807, 0.639], [-3.832, -1.807, 0.639], [-1.278, -2.71, 1.916], [-3.832, -6.323, 1.916], [-3.832, 0.903, 1.916], [-6.387, -2.71, 1.916], [-3.832, -2.71, 1.916], [-2.555, -7.227, 1.916], [-2.555, -3.613, 1.916], [-5.11, -3.613, 1.916], [-5.11, 0.0, 1.916], [-2.555, 0.0, 1.916], [-5.11, 2.71, 3.194], [-2.555, -4.517, 3.194], [-5.11, -4.517, 3.194], [-5.11, -0.903, 3.194], [-2.555, -0.903, 3.194], [-6.387, -1.807, 3.194], [-1.278, -1.807, 3.194], [-3.832, -1.807, 3.194], [-3.832, 1.807, 3.194], [-3.832, -5.42, 3.194], [-2.55, -7.225, 4.465], [-1.273, -2.711, 4.466], [-2.55, 0.01, 4.46], [-5.107, -3.611, 4.465], [-3.83, -2.71, 4.469], [-3.825, -6.32, 4.466], [-3.832, 0.903, 4.465], [-5.105, 0.002, 4.466], [-2.551, -3.609, 4.463], [-6.385, -2.712, 4.47], [-5.108, 2.705, 5.743], [-2.554, -0.91, 5.732], [-5.113, -4.519, 5.741], [-1.274, -1.81, 5.734], [-3.837, -5.422, 5.732], [-2.556, -4.524, 5.744], [-5.106, -0.91, 5.748], [-3.83, 1.802, 5.732], [-3.83, -1.812, 5.738], [-6.383, -1.807, 5.738], [-2.562, -7.229, 6.998], [-2.555, -3.615, 6.993], [-2.556, -0.007, 6.989], [-5.114, -3.62, 6.991], [-3.836, -6.328, 7.003], [-3.837, 0.89, 7.011], [-5.112, -0.01, 7.002], [-1.279, -2.725, 7.015], [-3.841, -2.721, 7.024], [-6.389, -2.717, 7.023], [-3.831, -5.432, 8.283], [-3.835, 1.81, 8.296], [-5.123, 2.672, 8.299], [-1.284, -1.818, 8.293], [-5.101, -4.554, 8.292], [-2.553, -0.942, 8.289], [-3.833, -1.802, 8.31], [-2.552, -4.541, 8.331], [-6.382, -1.803, 8.328], [-5.115, -0.931, 8.333], [-2.546, -3.466, 9.371], [-2.55, -7.154, 9.438], [-5.107, -3.536, 9.393], [-5.108, 0.117, 9.457], [-3.842, 0.838, 9.459], [-2.568, 0.054, 9.465], [-1.272, 0.859, 9.484], [-3.832, -2.795, 9.553], [-6.37, -2.816, 9.536], [-1.297, -2.727, 9.604], [-3.756, 0.207, 11.275], [-3.785, -5.858, 11.332], [-6.465, -3.603, 11.405], [-1.43, -1.362, 11.457], [-3.899, -2.448, 11.531], [-5.576, 0.552, 12.187], [-2.98, -4.256, 12.169], [-3.008, 1.801, 12.167], [-4.697, 1.996, 12.284], [-2.122, -5.734, 12.36], [-4.822, -0.97, 12.397], [-2.162, 0.178, 12.51], [-4.684, -4.021, 12.357], [-2.189, -2.784, 12.531], [-3.015, -1.284, 12.905], [-0.413, -0.093, 12.803], [-5.523, -2.491, 12.911], [-6.53, -0.667, 13.659], [-3.916, 0.586, 13.709], [-4.007, -5.458, 13.741], [-4.875, 2.329, 14.394], [-4.904, -3.664, 14.387], [-2.327, -2.483, 14.417], [-3.124, -0.997, 14.712], [-5.693, -2.208, 14.696], [-0.554, 0.178, 14.629], [-5.685, 0.821, 14.855], [-3.152, -3.995, 14.873], [-3.142, 2.04, 14.891], [-4.892, -0.679, 15.229], [-2.349, -5.504, 15.224], [-2.326, 0.53, 15.252], [-1.367, -1.286, 15.943], [-3.935, -2.488, 15.952], [-6.502, -3.696, 15.954], [-5.546, 0.508, 16.67], [-2.993, -4.302, 16.68], [-2.988, 1.715, 16.69], [-4.737, -0.983, 17.044], [-2.184, -5.797, 17.039], [-2.176, 0.221, 17.045], [-4.741, 2.032, 17.149], [-2.182, -2.78, 17.144], [-4.743, -3.985, 17.148], [-2.991, -1.29, 17.528], [-5.548, -2.494, 17.53], [-0.435, -0.084, 17.53], [-3.945, 0.53, 18.238], [-6.499, -0.673, 18.239], [-3.94, -5.485, 18.243], [-4.906, 2.357, 18.952], [-2.345, -2.46, 18.952], [-4.9, -3.662, 18.956], [-3.15, -0.969, 19.337], [-5.704, -2.175, 19.341], [-0.595, 0.238, 19.335], [-5.707, 0.841, 19.438], [-3.15, -3.972, 19.441], [-3.157, 2.053, 19.431], [-4.904, -0.654, 19.808], [-2.344, -5.465, 19.812], [-2.35, 0.558, 19.79], [-1.394, -1.267, 20.525], [-3.944, -2.468, 20.538], [-6.516, -3.674, 20.532], [-5.554, 0.536, 21.258], [-3.003, -4.276, 21.259], [-3.006, 1.746, 21.23], [-4.742, -0.964, 21.62], [-2.197, -5.779, 21.624], [-2.191, 0.237, 21.585], [-4.778, 2.074, 21.807], [-2.196, -2.749, 21.805], [-4.766, -3.945, 21.779]]}, "structure_relaxed_in_r2scan": {"lattice_angstrom": [[-5.11, 3.613, 0.0], [-2.555, -7.227, 0.0], [-0.184, 2.267, 35.12]], "species": ["B", "B", "B", "Fe", "Fe", "Fe", "B", "B", "B", "B", "B", "B", "B", "B", "B", "B", "B", "B", "Fe", "Fe", "Fe", "Fe", "Fe", "N", "N", "N", "N", "N", "B", "B", "B", "B", "B", "B", "B", "N", "N", "N", "B", "B", "N", "N", "B", "N", "N", "N", "B", "B", "N", "B", "B", "B", "N", "B", "N", "B", "B", "B", "N", "N", "N", "N", "B", "N", "N", "N", "N", "N", "B", "B", "B", "B", "B", "N", "N", "N", "N", "N", "B", "B", "B", "B", "B", "N", "N", "N", "N", "N", "B", "B", "B", "B", "B", "N", "N", "N", "N", "N", "B", "B", "B", "B", "B", "N", "N", "N", "N", "N", "B", "B", "B", "B", "B", "N", "N", "N", "N", "N", "B", "B", "B", "B", "B", "B", "N", "B", "B", "N", "N", "N", "B", "B", "N", "N", "N", "N", "B", "B", "N", "N", "B", "B", "B", "B", "B", "B", "B", "N", "N", "B", "N", "N", "N", "B", "B", "N", "B", "N", "N", "B", "N", "B", "N", "B", "B", "B", "B", "N", "B", "N", "N", "N", "N", "Fe", "Fe", "Fe", "Fe", "Fe", "B", "B", "B", "B", "B", "B", "B", "B", "B", "B", "B", "B", "Fe", "Fe", "Fe", "B", "B", "B", "B", "B", "B", "B", "B", "B", "B", "B", "B", "Fe", "Fe", "Fe", "B", "B", "B", "B", "B", "B", "B", "B", "B", "B", "B", "B", "Fe", "Fe", "Fe", "B", "B", "B", "B", "B", "B", "B", "B", "B", "B", "B", "B", "Fe", "Fe", "Fe", "B", "B", "B", "B", "B", "B", "B", "B", "B"], "cartesian_positions_angstrom": [[-5.405, -4.727, -13.101], [-5.39, 1.296, -13.106], [-2.808, -3.544, -13.08], [-3.647, -1.722, -12.432], [-1.296, -0.559, -12.424], [-6.293, -2.945, -12.337], [-4.754, 0.086, -11.571], [-2.196, 1.291, -11.597], [-2.152, -4.708, -11.536], [-2.989, -0.225, -11.147], [-5.559, -4.416, -11.096], [-2.909, -6.225, -11.161], [-5.588, 1.69, -11.05], [-3.001, -3.168, -10.989], [-5.595, -1.474, -10.995], [-4.704, -2.944, -10.902], [-2.174, -1.747, -10.77], [-4.673, 3.113, -10.779], [-3.83, 1.264, -10.203], [-3.833, -4.762, -10.237], [-6.268, 0.126, -10.139], [-1.331, -0.139, -9.974], [-3.992, -1.371, -9.91], [-3.842, -2.686, -8.293], [-3.831, -6.37, -8.303], [-6.384, -2.755, -8.256], [-1.273, -2.798, -8.261], [-3.835, 0.907, -8.236], [-5.082, 0.038, -8.236], [-2.587, 0.077, -8.2], [-2.526, -7.096, -8.15], [-2.558, -3.51, -8.213], [-5.124, -3.432, -8.122], [-1.276, -1.799, -7.074], [-6.386, -1.798, -7.059], [-5.113, 2.702, -7.04], [-5.1, -4.515, -7.046], [-2.57, -4.526, -7.05], [-3.835, 1.833, -7.042], [-3.833, -5.399, -7.051], [-2.558, -0.916, -7.027], [-5.102, -0.924, -7.016], [-3.832, -1.792, -7.01], [-1.276, -2.707, -5.757], [-3.836, -6.318, -5.756], [-3.833, 0.914, -5.74], [-5.11, 0.003, -5.751], [-2.557, -7.217, -5.738], [-6.387, -2.71, -5.738], [-2.558, 0.007, -5.744], [-2.548, -3.611, -5.743], [-5.105, -3.599, -5.729], [-3.824, -2.71, -5.732], [-1.281, -1.808, -4.477], [-5.116, 2.71, -4.473], [-3.829, -5.419, -4.474], [-3.833, 1.811, -4.47], [-6.385, -1.809, -4.472], [-5.105, -4.517, -4.471], [-5.11, -0.9, -4.469], [-2.551, -4.518, -4.471], [-2.554, -0.899, -4.47], [-3.831, -1.802, -4.465], [-3.832, -2.71, -3.194], [-3.832, 0.903, -3.194], [-1.278, -2.71, -3.194], [-3.832, -6.323, -3.194], [-6.387, -2.71, -3.194], [-2.555, 0.0, -3.194], [-5.11, -3.613, -3.194], [0.0, 0.0, -3.194], [-2.555, -3.613, -3.194], [-5.11, 0.0, -3.194], [-2.555, -0.903, -1.916], [-5.11, -4.517, -1.916], [-5.11, 2.71, -1.916], [-2.555, -4.517, -1.916], [-5.11, -0.903, -1.916], [-3.832, -5.42, -1.916], [-3.832, -1.807, -1.916], [-6.387, -1.807, -1.916], [-1.278, -1.807, -1.916], [-3.832, 1.807, -1.916], [-3.832, -6.323, -0.639], [-3.832, -2.71, -0.639], [-6.387, -2.71, -0.639], [-1.278, -2.71, -0.639], [-3.832, 0.903, -0.639], [-2.555, -3.613, -0.639], [-2.555, 0.0, -0.639], [-5.11, 0.0, -0.639], [-2.555, -7.227, -0.639], [-5.11, -3.613, -0.639], [-2.555, -4.517, 0.639], [-2.555, -0.903, 0.639], [-5.11, -0.903, 0.639], [-5.11, 2.71, 0.639], [-5.11, -4.517, 0.639], [-1.278, -1.807, 0.639], [-3.832, -5.42, 0.639], [-3.832, 1.807, 0.639], [-6.387, -1.807, 0.639], [-3.832, -1.807, 0.639], [-1.278, -2.71, 1.916], [-3.832, -6.323, 1.916], [-3.832, 0.903, 1.916], [-6.387, -2.71, 1.916], [-3.832, -2.71, 1.916], [-2.555, -7.227, 1.916], [-2.555, -3.613, 1.916], [-5.11, -3.613, 1.916], [-5.11, 0.0, 1.916], [-2.555, 0.0, 1.916], [-5.11, 2.71, 3.194], [-2.555, -4.517, 3.194], [-5.11, -4.517, 3.194], [-5.11, -0.903, 3.194], [-2.555, -0.903, 3.194], [-6.387, -1.807, 3.194], [-1.278, -1.807, 3.194], [-3.832, -1.807, 3.194], [-3.832, 1.807, 3.194], [-3.832, -5.42, 3.194], [-2.556, -7.228, 4.469], [-1.274, -2.714, 4.468], [-2.552, -0.003, 4.469], [-5.109, -3.613, 4.468], [-3.83, -2.711, 4.47], [-3.832, -6.323, 4.466], [-3.83, 0.9, 4.467], [-5.107, -0.003, 4.472], [-2.553, -3.613, 4.467], [-6.388, -2.713, 4.471], [-5.108, 2.707, 5.748], [-2.554, -0.909, 5.747], [-5.112, -4.517, 5.745], [-1.274, -1.808, 5.742], [-3.834, -5.421, 5.739], [-2.554, -4.516, 5.749], [-5.109, -0.908, 5.756], [-3.832, 1.801, 5.743], [-3.832, -1.809, 5.748], [-6.387, -1.808, 5.75], [-2.556, -7.224, 7.016], [-2.551, -3.601, 7.005], [-2.556, 0.002, 7.016], [-5.113, -3.606, 7.01], [-3.828, -6.318, 7.006], [-3.833, 0.902, 7.016], [-5.109, 0.003, 7.024], [-1.277, -2.712, 7.021], [-3.836, -2.706, 7.03], [-6.388, -2.704, 7.034], [-3.829, -5.403, 8.29], [-3.835, 1.827, 8.315], [-5.122, 2.688, 8.306], [-1.284, -1.804, 8.318], [-5.103, -4.529, 8.297], [-2.554, -0.926, 8.304], [-3.833, -1.787, 8.334], [-2.541, -4.518, 8.326], [-6.38, -1.796, 8.353], [-5.117, -0.919, 8.344], [-2.545, -3.447, 9.386], [-2.567, -7.148, 9.457], [-5.108, -3.519, 9.415], [-5.09, 0.123, 9.49], [-3.831, 0.862, 9.46], [-2.562, 0.075, 9.484], [-1.273, 0.89, 9.469], [-3.83, -2.775, 9.563], [-6.384, -2.804, 9.558], [-1.292, -2.712, 9.609], [-3.809, 0.243, 11.302], [-3.863, -5.798, 11.299], [-6.453, -3.598, 11.418], [-1.452, -1.322, 11.462], [-3.916, -2.394, 11.547], [-5.602, 0.572, 12.234], [-3.0, -4.237, 12.159], [-3.024, 1.82, 12.161], [-4.707, 1.993, 12.209], [-2.169, -5.7, 12.324], [-4.831, -0.933, 12.444], [-2.176, 0.219, 12.498], [-4.698, -4.002, 12.36], [-2.217, -2.756, 12.542], [-3.036, -1.234, 12.909], [-0.411, -0.081, 12.823], [-5.558, -2.458, 12.902], [-6.54, -0.64, 13.674], [-3.87, 0.591, 13.758], [-4.066, -5.454, 13.76], [-4.89, 2.354, 14.42], [-4.909, -3.64, 14.414], [-2.331, -2.474, 14.448], [-3.13, -0.989, 14.722], [-5.712, -2.181, 14.688], [-0.564, 0.202, 14.624], [-5.685, 0.841, 14.837], [-3.17, -3.991, 14.856], [-3.156, 2.069, 14.886], [-4.901, -0.657, 15.206], [-2.359, -5.494, 15.194], [-2.331, 0.553, 15.244], [-1.386, -1.259, 15.94], [-3.947, -2.457, 15.937], [-6.499, -3.66, 15.957], [-5.546, 0.509, 16.676], [-2.997, -4.302, 16.685], [-2.984, 1.733, 16.705], [-4.742, -0.974, 17.04], [-2.184, -5.788, 17.034], [-2.182, 0.234, 17.03], [-4.746, 2.043, 17.124], [-2.186, -2.774, 17.121], [-4.736, -3.978, 17.14], [-2.996, -1.291, 17.501], [-5.54, -2.497, 17.52], [-0.435, -0.076, 17.494], [-3.954, 0.558, 18.213], [-6.518, -0.647, 18.225], [-3.948, -5.488, 18.235], [-4.919, 2.375, 18.947], [-2.369, -2.434, 18.938], [-4.922, -3.618, 18.942], [-3.176, -0.945, 19.31], [-5.728, -2.142, 19.332], [-0.606, 0.257, 19.317], [-5.721, 0.861, 19.418], [-3.181, -3.95, 19.416], [-3.164, 2.073, 19.408], [-4.92, -0.626, 19.775], [-2.361, -5.428, 19.776], [-2.365, 0.572, 19.737], [-1.417, -1.263, 20.485], [-3.954, -2.451, 20.517], [-6.529, -3.674, 20.494], [-5.556, 0.56, 21.252], [-3.015, -4.262, 21.254], [-3.016, 1.757, 21.196], [-4.744, -0.941, 21.623], [-2.217, -5.762, 21.605], [-2.204, 0.239, 21.551], [-4.788, 2.087, 21.777], [-2.196, -2.741, 21.779], [-4.786, -3.923, 21.739]]}}, {"contact_face": "(011)", "contact_strains_percent": [3.5, -2.0], "area_angstrom2": 27.7, "formula": "B85Fe14N45", "electron_barrier_eV": 2.95, "hole_barrier_eV": 2.83, "interface_energy_J_per_m2": 5.11, "k_mesh": [6, 4, 1], "largest_force_eV_per_angstrom": 0.269, "relaxation_settled": true, "thickest_mixed_layer_angstrom": 0.0, "contact_atoms": 54, "contact_atoms_over_3.6_angstrom_from_the_semiconductors": 35, "structure_from_the_learned_potential": {"lattice_angstrom": [[2.555, 3.613, 0.0], [-5.11, 3.613, 0.0], [2.27, 0.388, 34.066]], "species": ["Fe", "Fe", "B", "B", "B", "B", "B", "B", "B", "B", "Fe", "Fe", "Fe", "N", "N", "N", "B", "B", "B", "B", "N", "B", "N", "N", "B", "N", "N", "B", "B", "B", "N", "B", "B", "N", "N", "B", "N", "B", "N", "B", "B", "N", "N", "N", "N", "N", "B", "B", "B", "N", "N", "N", "B", "B", "B", "N", "N", "N", "B", "B", "B", "N", "N", "N", "B", "B", "B", "N", "N", "N", "B", "B", "B", "N", "N", "N", "B", "B", "B", "N", "B", "N", "B", "N", "B", "N", "B", "N", "B", "N", "B", "N", "N", "B", "B", "B", "N", "B", "N", "B", "B", "N", "N", "Fe", "Fe", "Fe", "B", "B", "B", "B", "B", "B", "B", "B", "Fe", "Fe", "B", "B", "B", "B", "B", "B", "B", "B", "Fe", "Fe", "B", "B", "B", "B", "B", "B", "B", "B", "Fe", "Fe", "B", "B", "B", "B", "B", "B", "B", "B"], "cartesian_positions_angstrom": [[2.081, 3.095, -13.755], [-1.727, 3.056, -13.749], [-2.418, 4.842, -13.0], [0.233, 3.122, -12.971], [-3.671, 3.579, -12.841], [-1.541, 1.098, -12.804], [-0.855, 4.269, -12.172], [1.259, 1.799, -12.164], [-2.645, 2.204, -12.051], [-0.0, 0.579, -11.872], [-0.712, 2.353, -11.466], [-1.972, 5.999, -11.432], [-2.622, 3.848, -11.035], [0.018, 2.613, -9.6], [-2.55, 6.28, -9.518], [-2.548, 2.692, -9.5], [-1.285, 5.492, -9.482], [1.316, 1.881, -9.453], [-1.271, 1.907, -9.435], [0.001, 3.599, -8.34], [1.269, 4.488, -8.328], [0.006, 0.013, -8.319], [-3.817, 4.486, -8.301], [-1.267, 4.479, -8.307], [-2.542, 3.597, -8.269], [0.004, 2.696, -7.039], [-2.551, 6.316, -7.028], [1.283, 1.807, -7.008], [-1.274, 1.799, -7.002], [-1.273, 5.41, -7.008], [-2.552, 2.694, -7.002], [-0.0, 3.604, -5.751], [0.004, -0.004, -5.748], [-3.826, 4.511, -5.747], [-1.278, 0.897, -5.743], [-2.551, 3.6, -5.734], [-1.278, 4.506, -5.746], [1.276, 1.804, -4.469], [-0.003, 2.703, -4.475], [-1.28, 1.805, -4.463], [-1.283, 5.413, -4.469], [-2.558, 6.318, -4.474], [-2.562, 2.699, -4.464], [-1.278, 4.517, -3.194], [-3.832, 4.517, -3.194], [-1.278, 0.903, -3.194], [-2.555, 3.613, -3.194], [-5.11, 3.613, -3.194], [0.0, 3.613, -3.194], [-2.555, 2.71, -1.916], [-2.555, 6.323, -1.916], [0.0, 2.71, -1.916], [-1.278, 5.42, -1.916], [1.278, 1.807, -1.916], [-1.278, 1.807, -1.916], [-1.278, 4.517, -0.639], [-3.832, 4.517, -0.639], [-1.278, 0.903, -0.639], [-2.555, 3.613, -0.639], [0.0, 0.0, -0.639], [0.0, 3.613, -0.639], [-2.555, 2.71, 0.639], [-2.555, 6.323, 0.639], [0.0, 2.71, 0.639], [-1.278, 5.42, 0.639], [-3.832, 5.42, 0.639], [-1.278, 1.807, 0.639], [-1.278, 4.517, 1.916], [-3.832, 4.517, 1.916], [-1.278, 0.903, 1.916], [-2.555, 3.613, 1.916], [-5.11, 3.613, 1.916], [0.0, 3.613, 1.916], [-2.555, 2.71, 3.194], [-2.555, 6.323, 3.194], [0.0, 2.71, 3.194], [-1.278, 5.42, 3.194], [1.278, 1.807, 3.194], [-1.278, 1.807, 3.194], [-1.279, 4.505, 4.469], [-0.0, -0.001, 4.46], [-3.832, 4.506, 4.468], [-2.556, 3.61, 4.457], [-1.28, 0.896, 4.479], [0.001, 3.61, 4.469], [-2.565, 6.324, 5.73], [-1.28, 5.416, 5.724], [-2.562, 2.715, 5.743], [1.276, 1.799, 5.731], [-0.002, 2.705, 5.755], [-1.289, 1.816, 5.734], [-3.84, 4.491, 7.024], [-1.273, 4.485, 7.028], [-0.006, 0.033, 7.019], [-2.558, 3.624, 7.031], [-0.005, 3.614, 7.048], [-1.29, 0.906, 7.068], [-1.296, 5.512, 8.142], [-2.558, 6.275, 8.147], [-1.295, 1.963, 8.162], [1.302, 1.866, 8.188], [-2.578, 2.69, 8.295], [0.008, 2.662, 8.347], [-2.47, 5.454, 9.832], [0.708, 3.324, 10.164], [-3.103, 3.255, 10.186], [0.006, 5.06, 10.619], [-2.441, 7.099, 10.788], [-1.262, 3.861, 10.835], [0.857, 1.399, 10.901], [-0.995, 0.97, 11.528], [-1.417, 5.725, 11.606], [-0.205, 2.58, 11.674], [-2.677, 4.445, 11.72], [-2.069, 2.584, 12.446], [1.742, 2.623, 12.47], [-1.334, 6.15, 13.334], [1.207, 4.344, 13.322], [-3.064, 4.194, 13.488], [-0.08, 3.003, 13.48], [-0.202, 4.873, 14.126], [-4.871, 3.691, 14.13], [-1.487, 3.536, 14.278], [1.066, 1.736, 14.29], [-2.041, 5.284, 15.094], [-0.762, 1.675, 15.101], [-0.04, 5.253, 15.906], [-2.621, 7.02, 15.906], [-1.777, 3.284, 16.068], [1.21, 2.094, 16.071], [1.082, 3.973, 16.717], [-3.595, 2.776, 16.72], [-0.196, 2.654, 16.884], [-2.772, 4.421, 16.882], [-0.77, 4.389, 17.694], [0.506, 0.777, 17.684], [1.23, 4.334, 18.499], [-1.332, 6.135, 18.506], [-0.507, 2.376, 18.663], [-2.616, 4.806, 18.662], [-2.74, 6.68, 19.3], [-2.309, 1.872, 19.303], [1.085, 1.724, 19.464], [-1.483, 3.53, 19.467]]}, "structure_relaxed_in_r2scan": {"lattice_angstrom": [[2.555, 3.613, 0.0], [-5.11, 3.613, 0.0], [2.39, 0.359, 34.154]], "species": ["Fe", "Fe", "B", "B", "B", "B", "B", "B", "B", "B", "Fe", "Fe", "Fe", "N", "N", "N", "B", "B", "B", "B", "N", "B", "N", "N", "B", "N", "N", "B", "B", "B", "N", "B", "B", "N", "N", "B", "N", "B", "N", "B", "B", "N", "N", "N", "N", "N", "B", "B", "B", "N", "N", "N", "B", "B", "B", "N", "N", "N", "B", "B", "B", "N", "N", "N", "B", "B", "B", "N", "N", "N", "B", "B", "B", "N", "N", "N", "B", "B", "B", "N", "B", "N", "B", "N", "B", "N", "B", "N", "B", "N", "B", "N", "N", "B", "B", "B", "N", "B", "N", "B", "B", "N", "N", "Fe", "Fe", "Fe", "B", "B", "B", "B", "B", "B", "B", "B", "Fe", "Fe", "B", "B", "B", "B", "B", "B", "B", "B", "Fe", "Fe", "B", "B", "B", "B", "B", "B", "B", "B", "Fe", "Fe", "B", "B", "B", "B", "B", "B", "B", "B"], "cartesian_positions_angstrom": [[2.025, 3.095, -13.804], [-1.779, 3.073, -13.826], [-2.489, 4.848, -13.037], [0.174, 3.143, -13.031], [-3.746, 3.618, -12.853], [-1.636, 1.11, -12.832], [-0.844, 4.292, -12.229], [1.214, 1.743, -12.181], [-2.701, 2.266, -12.098], [-0.086, 0.584, -11.938], [-0.756, 2.353, -11.529], [-2.011, 6.002, -11.447], [-2.548, 3.861, -11.031], [0.014, 2.642, -9.592], [-2.539, 6.31, -9.522], [-2.542, 2.69, -9.496], [-1.288, 5.51, -9.472], [1.318, 1.92, -9.453], [-1.254, 1.902, -9.448], [0.001, 3.621, -8.359], [1.279, 4.499, -8.322], [0.018, 0.034, -8.329], [-3.82, 4.52, -8.3], [-1.261, 4.502, -8.31], [-2.543, 3.628, -8.284], [0.008, 2.713, -7.038], [-2.543, 6.331, -7.023], [1.288, 1.821, -7.012], [-1.27, 1.811, -7.017], [-1.266, 5.427, -7.022], [-2.546, 2.714, -7.005], [-0.004, 3.614, -5.754], [0.002, -0.0, -5.744], [-3.831, 4.52, -5.742], [-1.279, 0.899, -5.754], [-2.554, 3.615, -5.737], [-1.279, 4.522, -5.753], [1.277, 1.812, -4.469], [-0.002, 2.713, -4.47], [-1.278, 1.806, -4.474], [-1.276, 5.419, -4.47], [-2.552, 6.323, -4.463], [-2.555, 2.711, -4.463], [-1.278, 4.517, -3.194], [-3.832, 4.517, -3.194], [-1.278, 0.903, -3.194], [-2.555, 3.613, -3.194], [-5.11, 3.613, -3.194], [0.0, 3.613, -3.194], [-2.555, 2.71, -1.916], [-2.555, 6.323, -1.916], [0.0, 2.71, -1.916], [-1.278, 5.42, -1.916], [1.278, 1.807, -1.916], [-1.278, 1.807, -1.916], [-1.278, 4.517, -0.639], [-3.832, 4.517, -0.639], [-1.278, 0.903, -0.639], [-2.555, 3.613, -0.639], [0.0, 0.0, -0.639], [0.0, 3.613, -0.639], [-2.555, 2.71, 0.639], [-2.555, 6.323, 0.639], [0.0, 2.71, 0.639], [-1.278, 5.42, 0.639], [-3.832, 5.42, 0.639], [-1.278, 1.807, 0.639], [-1.278, 4.517, 1.916], [-3.832, 4.517, 1.916], [-1.278, 0.903, 1.916], [-2.555, 3.613, 1.916], [-5.11, 3.613, 1.916], [0.0, 3.613, 1.916], [-2.555, 2.71, 3.194], [-2.555, 6.323, 3.194], [0.0, 2.71, 3.194], [-1.278, 5.42, 3.194], [1.278, 1.807, 3.194], [-1.278, 1.807, 3.194], [-1.284, 4.518, 4.465], [-0.005, 0.0, 4.468], [-3.839, 4.521, 4.464], [-2.563, 3.617, 4.468], [-1.283, 0.907, 4.472], [-0.006, 3.616, 4.477], [-2.565, 6.331, 5.73], [-1.286, 5.421, 5.738], [-2.565, 2.715, 5.742], [1.272, 1.813, 5.739], [-0.006, 2.715, 5.756], [-1.29, 1.821, 5.742], [-3.85, 4.506, 7.022], [-1.288, 4.496, 7.031], [-0.014, 0.033, 7.034], [-2.573, 3.63, 7.041], [-0.016, 3.623, 7.07], [-1.296, 0.916, 7.056], [-1.305, 5.522, 8.164], [-2.579, 6.286, 8.168], [-1.305, 1.965, 8.172], [1.271, 1.888, 8.182], [-2.586, 2.694, 8.29], [-0.008, 2.669, 8.351], [-2.513, 5.377, 9.814], [0.732, 3.325, 10.238], [-3.07, 3.217, 10.238], [0.108, 5.06, 10.697], [-2.394, 7.003, 10.82], [-1.203, 3.906, 10.918], [0.835, 1.349, 10.965], [-0.896, 0.936, 11.562], [-1.355, 5.656, 11.635], [-0.149, 2.535, 11.745], [-2.618, 4.424, 11.77], [-2.01, 2.575, 12.533], [1.783, 2.58, 12.562], [-1.281, 6.139, 13.36], [1.257, 4.316, 13.361], [-3.013, 4.187, 13.534], [-0.039, 2.969, 13.522], [-0.142, 4.881, 14.165], [-4.841, 3.652, 14.164], [-1.43, 3.539, 14.316], [1.098, 1.706, 14.332], [-1.993, 5.276, 15.153], [-0.731, 1.663, 15.157], [0.006, 5.244, 15.958], [-2.578, 7.007, 15.95], [-1.708, 3.286, 16.114], [1.246, 2.058, 16.116], [1.143, 3.973, 16.77], [-3.566, 2.746, 16.771], [-0.142, 2.637, 16.936], [-2.724, 4.4, 16.93], [-0.724, 4.366, 17.735], [0.566, 0.753, 17.731], [1.291, 4.323, 18.558], [-1.286, 6.104, 18.568], [-0.428, 2.377, 18.724], [-2.571, 4.758, 18.724], [-2.679, 6.67, 19.359], [-2.265, 1.842, 19.361], [1.143, 1.71, 19.521], [-1.429, 3.502, 19.54]]}}, {"contact_face": "(010)", "contact_strains_percent": [4.4, -2.0], "area_angstrom2": 27.7, "formula": "B78Fe12N42", "electron_barrier_eV": 3.01, "hole_barrier_eV": 2.77, "interface_energy_J_per_m2": 4.44, "rough_electron_barriers_at_the_semiconductors_upper_and_lower_faces_from_the_field_in_its_middle_eV": [2.67, 3.35], "k_mesh": [6, 4, 1], "largest_force_eV_per_angstrom": 0.151, "relaxation_settled": true, "thickest_mixed_layer_angstrom": 0.0, "contact_atoms": 48, "contact_atoms_over_3.6_angstrom_from_the_semiconductors": 29, "structure_from_the_learned_potential": {"lattice_angstrom": [[2.555, 3.613, 0.0], [-5.11, 3.613, 0.0], [-2.954, 0.987, 31.092]], "species": ["B", "B", "B", "B", "B", "B", "B", "B", "Fe", "Fe", "B", "Fe", "B", "B", "B", "N", "N", "B", "N", "B", "N", "N", "B", "B", "N", "B", "B", "B", "N", "B", "N", "N", "B", "N", "B", "N", "B", "N", "N", "N", "N", "B", "B", "B", "N", "N", "N", "B", "B", "B", "N", "N", "N", "B", "B", "B", "N", "N", "N", "B", "B", "B", "N", "N", "N", "B", "B", "B", "N", "N", "N", "B", "B", "B", "N", "B", "N", "B", "N", "B", "B", "N", "B", "N", "B", "N", "B", "N", "B", "N", "N", "B", "B", "B", "N", "N", "B", "N", "B", "Fe", "Fe", "Fe", "B", "B", "B", "B", "B", "B", "B", "B", "Fe", "Fe", "B", "B", "B", "B", "B", "B", "B", "B", "Fe", "Fe", "B", "B", "B", "B", "B", "B", "B", "B", "Fe", "Fe"], "cartesian_positions_angstrom": [[-1.982, 5.097, -12.528], [0.574, 3.321, -12.477], [-3.08, 3.558, -12.24], [-0.476, 1.779, -12.198], [-3.068, 6.317, -11.542], [-0.468, 4.576, -11.44], [-1.922, 2.394, -11.25], [-4.525, 4.141, -11.102], [-2.372, 4.377, -10.701], [0.012, 2.707, -10.581], [-2.777, 6.444, -9.925], [-0.726, 5.834, -9.802], [-3.885, 5.166, -9.586], [-1.394, 1.939, -9.425], [-0.01, -0.015, -8.302], [-1.25, 4.524, -8.31], [-1.285, 0.908, -8.297], [-2.53, 3.624, -8.294], [-3.848, 4.49, -8.255], [-0.021, 3.67, -8.243], [-0.003, 2.7, -7.044], [-2.566, 6.311, -7.037], [-1.277, 5.422, -7.03], [1.276, 1.804, -7.002], [-2.545, 2.711, -7.002], [-1.282, 1.817, -6.992], [-0.001, -0.001, -5.745], [-0.0, 3.623, -5.739], [-3.838, 4.517, -5.737], [-2.553, 3.626, -5.732], [-1.275, 4.52, -5.747], [-1.278, 0.908, -5.744], [-1.277, 5.419, -4.47], [0.004, 2.71, -4.477], [1.278, 1.806, -4.463], [-2.556, 6.32, -4.475], [-1.276, 1.813, -4.463], [-2.558, 2.71, -4.468], [-1.278, 4.517, -3.194], [-3.832, 4.517, -3.194], [-1.278, 0.903, -3.194], [-2.555, 3.613, -3.194], [-5.11, 3.613, -3.194], [0.0, 3.613, -3.194], [-2.555, 2.71, -1.916], [-2.555, 6.323, -1.916], [0.0, 2.71, -1.916], [-1.278, 5.42, -1.916], [1.278, 1.807, -1.916], [-1.278, 1.807, -1.916], [-1.278, 4.517, -0.639], [-3.832, 4.517, -0.639], [-1.278, 0.903, -0.639], [-2.555, 3.613, -0.639], [0.0, 0.0, -0.639], [0.0, 3.613, -0.639], [-2.555, 2.71, 0.639], [-2.555, 6.323, 0.639], [0.0, 2.71, 0.639], [-1.278, 5.42, 0.639], [-3.832, 5.42, 0.639], [-1.278, 1.807, 0.639], [-1.278, 4.517, 1.916], [-3.832, 4.517, 1.916], [-1.278, 0.903, 1.916], [-2.555, 3.613, 1.916], [-5.11, 3.613, 1.916], [0.0, 3.613, 1.916], [-2.555, 2.71, 3.194], [-2.555, 6.323, 3.194], [0.0, 2.71, 3.194], [-1.278, 5.42, 3.194], [1.278, 1.807, 3.194], [-1.278, 1.807, 3.194], [-3.838, 4.518, 4.473], [0.001, -0.003, 4.458], [-1.278, 4.508, 4.473], [-2.56, 3.611, 4.464], [-1.276, 0.898, 4.477], [0.003, 3.608, 4.473], [-1.278, 5.422, 5.714], [-2.557, 6.317, 5.733], [1.27, 1.811, 5.733], [-2.558, 2.702, 5.742], [-1.275, 1.806, 5.75], [-0.002, 2.709, 5.765], [-0.017, 0.001, 6.979], [-3.85, 4.491, 7.017], [-2.568, 3.612, 7.017], [-1.275, 4.486, 7.042], [-1.284, 0.893, 7.052], [0.007, 3.61, 7.042], [-1.245, 5.523, 8.099], [1.251, 1.781, 8.253], [-2.55, 6.242, 8.241], [-2.594, 2.728, 8.293], [-1.312, 1.856, 8.333], [0.039, 2.71, 8.34], [-2.612, 7.01, 9.514], [0.542, 3.952, 9.953], [-3.0, 3.833, 10.059], [-0.1, 1.713, 10.119], [-3.28, 5.823, 10.773], [-1.134, 3.592, 10.749], [-2.094, 2.064, 10.867], [-4.72, 3.582, 11.065], [-2.258, 4.619, 11.68], [0.394, 2.743, 11.71], [-3.277, 3.024, 11.957], [-0.677, 1.188, 11.977], [-2.809, 6.335, 12.74], [-0.276, 4.554, 12.547], [-2.399, 4.271, 13.349], [0.18, 2.46, 13.362], [-3.438, 2.76, 13.614], [-0.896, 0.957, 13.612], [-3.461, 5.456, 14.349], [-0.887, 3.684, 14.282], [-2.381, 6.977, 14.609], [0.174, 5.177, 14.566], [-2.795, 3.646, 15.282], [-0.281, 1.866, 15.276], [-3.248, 5.756, 15.987], [-0.695, 3.957, 15.956], [-4.731, 3.659, 16.249], [-2.181, 1.851, 16.241], [-2.198, 4.552, 16.951], [0.378, 2.746, 16.936], [-3.242, 3.044, 17.221], [-0.698, 1.248, 17.202], [-2.796, 6.361, 17.89], [-0.253, 4.599, 17.889]]}, "structure_relaxed_in_r2scan": {"lattice_angstrom": [[2.555, 3.613, 0.0], [-5.11, 3.613, 0.0], [-2.903, 1.065, 31.105]], "species": ["B", "B", "B", "B", "B", "B", "B", "B", "Fe", "Fe", "B", "Fe", "B", "B", "B", "N", "N", "B", "N", "B", "N", "N", "B", "B", "N", "B", "B", "B", "N", "B", "N", "N", "B", "N", "B", "N", "B", "N", "N", "N", "N", "B", "B", "B", "N", "N", "N", "B", "B", "B", "N", "N", "N", "B", "B", "B", "N", "N", "N", "B", "B", "B", "N", "N", "N", "B", "B", "B", "N", "N", "N", "B", "B", "B", "N", "B", "N", "B", "N", "B", "B", "N", "B", "N", "B", "N", "B", "N", "B", "N", "N", "B", "B", "B", "N", "N", "B", "N", "B", "Fe", "Fe", "Fe", "B", "B", "B", "B", "B", "B", "B", "B", "Fe", "Fe", "B", "B", "B", "B", "B", "B", "B", "B", "Fe", "Fe", "B", "B", "B", "B", "B", "B", "B", "B", "Fe", "Fe"], "cartesian_positions_angstrom": [[-1.939, 5.039, -12.504], [0.606, 3.246, -12.476], [-3.044, 3.494, -12.222], [-0.446, 1.715, -12.222], [-3.035, 6.267, -11.539], [-0.451, 4.533, -11.414], [-1.873, 2.31, -11.221], [-4.498, 4.076, -11.086], [-2.343, 4.319, -10.687], [0.058, 2.614, -10.625], [-2.794, 6.426, -9.926], [-0.728, 5.874, -9.84], [-3.855, 5.116, -9.59], [-1.376, 1.966, -9.418], [-0.014, -0.016, -8.31], [-1.25, 4.531, -8.295], [-1.294, 0.912, -8.309], [-2.519, 3.633, -8.287], [-3.846, 4.481, -8.246], [-0.03, 3.664, -8.28], [0.003, 2.71, -7.039], [-2.568, 6.317, -7.032], [-1.274, 5.431, -7.038], [1.272, 1.807, -7.02], [-2.544, 2.715, -7.006], [-1.279, 1.817, -7.007], [0.001, -0.001, -5.751], [-0.004, 3.626, -5.75], [-3.835, 4.519, -5.741], [-2.552, 3.62, -5.742], [-1.278, 4.526, -5.742], [-1.275, 0.905, -5.746], [-1.277, 5.424, -4.469], [-0.0, 2.714, -4.475], [1.275, 1.806, -4.47], [-2.558, 6.323, -4.47], [-1.276, 1.809, -4.469], [-2.552, 2.712, -4.466], [-1.278, 4.517, -3.194], [-3.832, 4.517, -3.194], [-1.278, 0.903, -3.194], [-2.555, 3.613, -3.194], [-5.11, 3.613, -3.194], [0.0, 3.613, -3.194], [-2.555, 2.71, -1.916], [-2.555, 6.323, -1.916], [0.0, 2.71, -1.916], [-1.278, 5.42, -1.916], [1.278, 1.807, -1.916], [-1.278, 1.807, -1.916], [-1.278, 4.517, -0.639], [-3.832, 4.517, -0.639], [-1.278, 0.903, -0.639], [-2.555, 3.613, -0.639], [0.0, 0.0, -0.639], [0.0, 3.613, -0.639], [-2.555, 2.71, 0.639], [-2.555, 6.323, 0.639], [0.0, 2.71, 0.639], [-1.278, 5.42, 0.639], [-3.832, 5.42, 0.639], [-1.278, 1.807, 0.639], [-1.278, 4.517, 1.916], [-3.832, 4.517, 1.916], [-1.278, 0.903, 1.916], [-2.555, 3.613, 1.916], [-5.11, 3.613, 1.916], [0.0, 3.613, 1.916], [-2.555, 2.71, 3.194], [-2.555, 6.323, 3.194], [0.0, 2.71, 3.194], [-1.278, 5.42, 3.194], [1.278, 1.807, 3.194], [-1.278, 1.807, 3.194], [-3.832, 4.513, 4.468], [-0.002, 0.0, 4.462], [-1.277, 4.513, 4.471], [-2.554, 3.608, 4.471], [-1.28, 0.9, 4.471], [-0.0, 3.609, 4.476], [-1.274, 5.421, 5.732], [-2.556, 6.32, 5.736], [1.274, 1.806, 5.738], [-2.556, 2.708, 5.748], [-1.278, 1.806, 5.752], [0.001, 2.706, 5.76], [-0.008, 0.009, 6.996], [-3.842, 4.503, 7.019], [-2.561, 3.617, 7.04], [-1.271, 4.502, 7.042], [-1.277, 0.904, 7.037], [0.008, 3.613, 7.053], [-1.238, 5.512, 8.162], [1.265, 1.813, 8.243], [-2.542, 6.267, 8.243], [-2.585, 2.731, 8.296], [-1.333, 1.838, 8.333], [0.031, 2.7, 8.333], [-2.648, 7.003, 9.531], [0.532, 3.991, 9.904], [-2.86, 3.828, 10.115], [-0.038, 1.7, 10.143], [-3.2, 5.806, 10.781], [-1.04, 3.562, 10.866], [-2.027, 2.064, 10.868], [-4.632, 3.557, 11.044], [-2.17, 4.638, 11.726], [0.468, 2.727, 11.727], [-3.21, 3.018, 11.95], [-0.611, 1.155, 11.961], [-2.738, 6.349, 12.758], [-0.197, 4.537, 12.6], [-2.31, 4.296, 13.386], [0.271, 2.482, 13.393], [-3.337, 2.797, 13.61], [-0.79, 0.99, 13.609], [-3.359, 5.494, 14.374], [-0.789, 3.71, 14.318], [-2.282, 7.01, 14.602], [0.275, 5.202, 14.551], [-2.718, 3.661, 15.292], [-0.192, 1.871, 15.292], [-3.179, 5.746, 16.022], [-0.626, 3.936, 15.994], [-4.666, 3.642, 16.259], [-2.11, 1.836, 16.241], [-2.127, 4.54, 16.976], [0.436, 2.728, 16.968], [-3.173, 3.037, 17.212], [-0.618, 1.244, 17.218], [-2.722, 6.371, 17.901], [-0.168, 4.591, 17.89]]}}], "notes_on_the_results": {"notes": ["the search could add or remove atoms at the chemical potentials given, as if from a reservoir, and the interface energy includes what that gained; had the two crystals been their only source, with pure elements left over, the same cells would give 4.79 J/m², or less if those elements reacted in turn"]}, "run_times": ["structure search with the learned potential PET-MAD, 3 runs (132 to 247 atoms): 997 to 1,035 s each on 16 vCPUs (AMD EPYC, Intel Xeon).", "r²SCAN relaxation in our DFT code, 3 runs (132 to 247 atoms): 201 to 432 s each on 16 vCPUs (Intel Xeon).", "r²SCAN single point in our DFT code (247 atoms): 1,457 s on 16 vCPUs (Intel Xeon).", "r²SCAN single point in our DFT code, 2 runs (132 to 144 atoms): 43 to 80 s each on 16 vCPUs (AMD EPYC, Intel Xeon)."]}